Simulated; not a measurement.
{"formula": "CuNb2S4", "space_group": "P3m1", "property": "band gap", "method": {"name": "HSE06, without phonons or spin–orbit coupling", "program": "dft", "known_error": "In our tests HSE06 left no gap in two magnets that are measured to have one of about 1 eV or more."}, "notes": ["The calculation keeps the crystal's symmetry, so it could miss a gap that needs orbitals or charges to order, or atoms to pair."], "caution": "The crystal's structure or ground state is in some doubt; see the notes after the results.", "structure": {"cell": {"a": 3.367, "c": 12.651}, "sites": [["Cu", "1a", 0, 0, 0], ["Nb", "1a", 0, 0, 0.2254], ["Nb", "1b", "1/3", "2/3", 0.7044], ["S", "1a", 0, 0, 0.5852], ["S", "1a", 0, 0, 0.8277], ["S", "1b", "1/3", "2/3", 0.0985], ["S", "1b", "1/3", "2/3", 0.3455]], "relaxed_in": "r²SCAN+rVV10", "starting_structure": "a calculated one from the Materials Project"}, "values": {"band_gap_eV": 0.0}, "ground_state": {"method": "r²SCAN+rVV10", "program": "dft", "energy_above_hull_meV_per_atom": 33, "band_gap_eV": 0.0, "magnetic_order": "ferromagnetic", "kind_of_order_is_decided_in_this_method": false}, "notes_on_the_results": {"notes": ["Neither spin has a gap at the Fermi level in HSE06.", "The remaining notes are on the crystal's structure and ground state.", "The crystal lies 33 meV per atom above another structure of this formula, one from our own calculations in space group Cm.", "The magnetic order is undecided, since the lowest states are too close to rank with confidence. DFT often gives a metal weak moments that the real one lacks, so this one's may not be real."]}, "run_times": {"this_property": ["HSE06 single point with band energies, 2 runs (7 atoms, 144 k-points, bands at 7 k-points, spin-polarised): 4.6 to 5.7 min each on 16 vCPUs (AMD EPYC).", "PBEsol+U single point, 2 runs (7 atoms, 36 k-points, spin-polarised): 6 to 7 s each on 4 vCPUs (Intel Xeon 6975P-C).", "PBEsol+U search for the lowest filling of the orbitals (7 atoms, 36 k-points, spin-polarised, light settings): 44 s on 4 vCPUs (Intel Xeon 6975P-C).", "Together these used 2.8 vCPU-hours."]}}